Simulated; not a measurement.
{"formula": "MnAl2I2Cl6", "space_group": "C2/m", "property": "Bader charges", "method": {"name": "r²SCAN+U+rVV10 (U = 1.7 eV on Mn), with Bader's analysis of the density", "program": "our DFT code", "known_error": "In our tests on over 100 crystals, our DFT code's and VASP's mean charges of an element differed by 0.01 e in the median, and by about 0.3 e at most, in perchlorates, where our DFT code's match a calculation with all the electrons."}, "notes": ["A Bader charge is not an oxidation state: in a salt it's usually smaller, and in an alloy it also counts how the atoms share the space.", "Our own script averages the atoms' charges, and gives any maximum of the density on a bond between two like atoms of a non-metal or metalloid to those atoms.", "The values leave out spin–orbit coupling.", "The remaining notes are on the crystal's structure and ground state.", "In our tests on five chlorides and bromides, the gap in r²SCAN with a U was up to 1.5 eV too narrow.", "With spin–orbit coupling a gap in r²SCAN+U+rVV10 is usually too narrow, so it needn't be nearer the real one than the gap without.", "r²SCAN+U+rVV10 can choose the wrong magnetic order, or give one to a crystal that really has none."], "caution": "The crystal's structure or ground state is in some doubt; see the notes after the results.", "values": {"mean_charges_e": {"Mn": 1.39, "Al": 2.4, "I": -0.68, "Cl": -0.81}, "mean_basin_volumes_Å3": {"Mn": 12.3, "Al": 5.0, "I": 49.4, "Cl": 34.2}}, "structure": {"cell": {"a": 12.309, "b": 8.647, "c": 6.562, "beta": 99.09}, "sites": [["Mn", "2a", 0, 0, 0], ["Al", "4i", 0.1889, 0, 0.6912], ["I", "4i", 0.2, 0, 0.3076], ["Cl", "4i", 0.3533, 0, 0.8386], ["Cl", "8j", 0.0919, 0.1914, 0.7845]], "relaxed_in": "r²SCAN+U+rVV10 (U = 1.7 eV on Mn)", "starting_structure": "a calculated one from the Open Quantum Materials Database"}, "ground_state": {"method": "r²SCAN+U+rVV10", "program": "our DFT code", "energy_above_hull_meV_per_atom": 71, "magnetic_order": "antiferromagnetic"}, "notes_on_the_results": {"notes": ["The basins leave out 5% of the cell, where the density is under 0.001 electrons per bohr³.", "The remaining notes are on the crystal's structure and ground state.", "The crystal's relaxation moved far from the starting structure."]}, "run_times": {"this_property": ["Our DFT code, r²SCAN+U+rVV10 single point with Bader charges (22 atoms, 72 k-points, spin-polarised): 54 s on 16 vCPUs (Intel Xeon)."]}}